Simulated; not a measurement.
{"formula": "Rh3IrGe4", "space_group": "Pm", "property": "Mössbauer parameters", "of": {"nucleus": "193Ir"}, "method": {"name": "r²SCAN", "program": "dft", "known_error": "These runs use's own PAW data, which differ from the ground state's."}, "notes": ["Spin–orbit coupling is left out, which can move the gradients at and beside Ir. In our tests it moved some heavy elements' by next to nothing, and Bi's in Bi₂Se₃ by over half."], "values": {"sites": {"Ir": {"isomer_shift_mm_per_s": -0.63, "quadrupole_splitting_mm_per_s": 3.36, "Vzz_1e21_V_per_m2": 21.8, "asymmetry": 0.07, "Vzz_axis": "along b"}}}, "structure": {"cell": {"a": 5.644, "b": 3.379, "c": 6.386, "beta": 90.12}, "sites": [["Rh", "1a", 0, 0, 0], ["Rh", "1a", 0.5004, 0, 0.09], ["Rh", "1b", 0.0086, 0.5, 0.5899], ["Ir", "1b", 0.5091, 0.5, 0.5002], ["Ge", "1a", 0.3123, 0, 0.7279], ["Ge", "1a", 0.8116, 0, 0.3628], ["Ge", "1b", 0.1984, 0.5, 0.2251], ["Ge", "1b", 0.6969, 0.5, 0.8642]], "relaxed_in": "r²SCAN", "starting_structure": "a calculated one from the Open Quantum Materials Database"}, "ground_state": {"method": "r²SCAN", "program": "dft", "energy_above_hull_meV_per_atom": 0, "magnetic_order": "none"}, "notes_on_the_results": {"notes": ["The parameters are for atoms at rest. Velocities are for the γ ray of 73 keV. The splitting has the sign of eQVzz, for the ground level's tabulated quadrupole moment Q of +751 mb (Stone, IAEA, INDC(NDS)-0833, 2021).", "By Löwdin's projections in the DFT code, Ir's d orbitals hold 8.08 electrons, and dxy + dx²−y² − (dxz + dyz)/2 − dz² is −0.07, with z along the axis of Vzz. These counts move charge from anions to cations, so they compare only between sites with like neighbours, and to about 0.03 electron. A positive imbalance makes Vzz more positive, but uneven p orbitals, which aren't counted, often outweigh it.", "The isomer shift is against Ir metal, from the density at the nucleus by a straight line that is fitted to the measured shifts of 7 sites. So few sites make the known error itself unsure, and five of them are complex ions, which we calculated in salts of our own choice."]}, "run_times": {"this_property": ["r²SCAN single point with electric field gradients (8 atoms, 3,060 k-points): 83 s on 16 vCPUs (Intel Xeon).", "r²SCAN single point with electric field gradients on a coarser k-mesh as a check (8 atoms, 1,456 k-points): 53 s on 4 vCPUs (AMD EPYC).", "r²SCAN single point (8 atoms, 720 k-points): 21 s on 16 vCPUs (AMD EPYC).", "Together these used 31 vCPU-minutes."]}}